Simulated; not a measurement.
{"formula": "NaYbP2S6", "space_group": "P-1", "property": "a calculation that gave no result", "of": "relaxed structure and ground state", "method": {"name": "LAK", "program": "VASP 6.6.1", "in_general": "The crystal is relaxed with density functional theory in VASP, a plane-wave PAW code, using LAK, a meta-GGA functional, with spin. DFT starts from a learned potential's guess (PET-MAD or PET-OMat) where that lies near the starting structure, and from the starting structure too where the guess goes far. A few collinear magnetic orders are tried wherever a moment survives, and the relaxation keeps the starting symmetry unless such an order lowers it. All this is at 0 K, for perfectly ordered crystals, without zero-point energy, spin–orbit coupling, a Hubbard U or long-range dispersion forces. VASP gives the energies, forces and stresses, and our own optimiser moves the atoms and the cell, with the stress corrected for the finite cutoff."}, "notes": ["Its times may leave out other runs that it had begun."], "structure": {"relaxed_in": null, "starting_structure": "a measured one from the Crystallography Open Database", "before_relaxation": {"space_group": "P-1", "cell": {"a": 6.824, "b": 7.037, "c": 9.107, "alpha": 87.17, "beta": 87.62, "gamma": 88.3}, "sites": [["Na", "2i", 0.0317, 0.1023, 0.2323], ["Yb", "2i", 0.4727, 0.6186, 0.2441], ["P", "2i", 0.15, 0.536, 0.5269], ["P", "2i", 0.4341, 0.8913, 0.9355], ["S", "2i", 0.153, 0.5268, 0.7489], ["S", "2i", 0.2023, 0.7959, 0.059], ["S", "2i", 0.2029, 0.7916, 0.4293], ["S", "2i", 0.3329, 0.3335, 0.4425], ["S", "2i", 0.3536, 0.3193, 0.0595], ["S", "2i", 0.3762, 0.0191, 0.7402]]}}, "notes_on_the_results": {"notes": ["It was stopped before it finished."]}, "run_times": {"this_calculation": ["VASP, LAK single point, 5 runs (20 atoms, light settings): from 18 min (60 k-points) to 3.7 h (60 k-points, spin-polarised) on 16 vCPUs (AMD EPYC), summing to 9.0 h.", "The learned potential PET-OMat, finite-difference Hessian to precondition DFT's relaxation, 3 runs (20 atoms): 11 to 16 s each on 4 vCPUs (AMD EPYC), summing to 40 s.", "VASP, LAK relaxation, unfinished (20 atoms, 48 k-points, spin-polarised): 10 h on 32 vCPUs (AMD EPYC).", "VASP, LAK relaxation, 2 runs (20 atoms, spin-polarised): 3.6 h (24 k-points, 5 steps) and 5.9 h (54 k-points, 13 steps) on 32 vCPUs (AMD EPYC).", "VASP, LAK single point, unfinished, 17 runs (spin-polarised): from 6.0 h (40 atoms, 32 k-points, light settings) to 6.0 h (20 atoms, 96 k-points) on 16 vCPUs (AMD EPYC), summing to 102 h.", "Together these used 2398 vCPU-hours."]}}